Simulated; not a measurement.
{"formula": "Ca2Pt3AgGe4", "space_group": "P-4m2", "property": "orbital make-up of the electronic states", "method": {"name": "r²SCAN, with Löwdin's projections of the states", "program": "our DFT code", "known_error": "In our tests on 61 crystals, our DFT code and VASP agreed within 0.05 eV on a centre and 1 point on a share nine times in ten, but another choice of orbitals often changes a share by 10 to 60% of itself, and typically moves a centre by 0.1 eV, or by 0.3 for an early metal's d and 0.7 for a metal's p."}, "notes": ["Our DFT code projects the states on free atoms' orbitals, made orthogonal by Löwdin's method, and our own script averages over energy, so counts and shares are approximate.", "A shell's centre is the mean energy of the middle 80% of its filled states, over all its element's atoms, and its marks are the means around their 10% and 90% points. Its count includes its share of the bonds, so a formally empty shell has one too.", "Energies are from the Fermi level, and states are counted down to −12 eV, or −17 for Ge 4s and Ge 4p. A shell may have gaps between its marks, so its centre is a mean and needn't be a level. Weight in a distant band can pull a mark far out, and the centre too.", "Densities of states are of both spins, and are converged to about 5%, except beside narrow peaks and in dips. Those at the Fermi level are averaged over about 0.1 eV, so beside a steep edge they take in its tail.", "The rest of the states lies in shells that aren't named, such as most elements' outer s, or in no orbital, as between the atoms. Most metals' empty p shells aren't projected on, so their neighbours' counts and shares take in part of that weight.", "The empty d shell of Ca is projected on for the shares, and not for the counts.", "The d shell of Ca is wide enough to take in part of the neighbours' states, so its weight at the Fermi level can be too high.", "These states are calculated without spin–orbit coupling, which would split Pt 5d."], "values": {"filled_shells": {"Pt 5d": {"electrons_per_atom": 9.0, "centre_eV": -3.93, "lower_mark_eV": -5.9, "upper_mark_eV": -1.9}, "Ag 4d": {"electrons_per_atom": 9.7, "centre_eV": -5.55, "lower_mark_eV": -6.3, "upper_mark_eV": -3.9}, "Ge 4s": {"electrons_per_atom": 1.5, "centre_eV": -9.09, "lower_mark_eV": -11.1, "upper_mark_eV": -2.6}, "Ge 4p": {"electrons_per_atom": 3.1, "centre_eV": -3.62, "lower_mark_eV": -6.7, "upper_mark_eV": -0.5}}, "states_at_the_fermi_level_per_eV_per_atom": 0.39, "mean_states_per_eV_per_atom_in_ranges_from_the_fermi_level": {"−1.5 to 0 eV": 0.45, "−0.3 to 0 eV": 0.39, "0 to 0.3 eV": 0.42, "0 to 1.5 eV": 0.34}, "shares_at_the_fermi_level_percent": {"Ge 4p": 46, "Pt 5d": 22, "Ca 3d": 17, "Ge 4s": 4, "Ag 4d": 3, "the rest": 8}, "states_at_the_fermi_level_per_eV_per_atom_of_its_element": {"Ca 3d": 0.33, "Pt 5d": 0.28, "Ag 4d": 0.1, "Ge 4s": 0.043, "Ge 4p": 0.44}}, "structure": {"cell": {"a": 4.345, "c": 10.148}, "sites": [["Ca", "2g", 0, 0.5, 0.254], ["Pt", "1a", 0, 0, 0], ["Pt", "2g", 0, 0.5, 0.6224], ["Ag", "1b", 0.5, 0.5, 0], ["Ge", "1c", 0.5, 0.5, 0.5], ["Ge", "1d", 0, 0, 0.5], ["Ge", "2g", 0, 0.5, 0.8639]], "relaxed_in": "r²SCAN", "starting_structure": "a calculated one from the Alexandria database"}, "ground_state": {"method": "r²SCAN", "program": "our DFT code", "energy_above_hull_meV_per_atom": 39, "magnetic_order": "none"}, "notes_on_the_results": {"notes": ["Within 1.5 eV of the Fermi level the density of states, per eV and atom and averaged over about 0.1 eV, is highest (0.54) at −0.45 eV. Within 1.5 eV of the Fermi level it is lowest (0.21) at the upper end of that range."]}, "run_times": {"this_property": ["Our DFT code, r²SCAN single point with density of states, 2 runs (10 atoms, 256 k-points, 1,575-point k-mesh for the density of states): 31 to 36 s each on 16 vCPUs (AMD EPYC).", "Of these, the runs added for the analysis of the shells (methods run: r²SCAN) used 9.6 vCPU-minutes.", "Of these, the runs added for the analysis of the Fermi level (methods run: r²SCAN) used 8.3 vCPU-minutes.", "A calculation may also rest on runs that weren't added for it."]}}